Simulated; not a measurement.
{"formula": "CaIn2O4", "space_group": "Fd-3m", "property": "point defect", "of": {"defect": "Li on Ca's site"}, "method": {"name": "r²SCAN supercell at one k-point, searched from several starting structures in PBEsol, corrected for its size, and set against HSE06's band edges", "program": "VASP 6.6.1, with our DFT code for the band edges and the permittivity, and pydefect 0.10.1 for the correction", "known_error": "Twenty-four acceptors' levels were 0.26 eV from measured ones on average, and mostly too deep, and localised holes were up to 0.8 eV too deep; formation energies were 0.5 eV off for Schottky and Frenkel pairs, nearly all in halides, and a like calculation of neutral oxygen vacancies was 0.8 eV off."}, "notes": ["The remaining notes are on the crystal's structure and ground state.", "The gap in r²SCAN is typically 20 to 30% too narrow, by our tests."], "caution": "Some of these results are doubtful; see the notes after them.", "structure": {"origin_choice": 2, "cell": {"a": 9.28}, "sites": [["Ca", "8a", 0.125, 0.125, 0.125], ["In", "16d", 0.5, 0.5, 0.5], ["O", "32e", 0.264, 0.264, 0.264]], "relaxed_in": "r²SCAN", "starting_structure": "a calculated one from the Materials Project"}, "values": {"host_band_gap_eV": 3.56, "stable_charges": [0, -1], "further_charges_may_be_stable": true, "transition_levels": [{"charges": "0/-1", "above_valence_band_eV": 1.14, "below_conduction_band_eV": 2.43, "kind": "hole localised at the defect"}], "formation_energy_with_fermi_level_at_valence_band_top_eV": {"+1": 1.99, "0": 1.84, "-1": 2.98}, "formation_energy_with_fermi_level_in_mid_gap_eV": 1.2, "growth_for_these_energies": {"favours_the_defect": "most", "chemical_potentials_from_elements_at_0_K_eV": {"Li": -2.62, "Ca": -5.39}, "in_equilibrium_with": ["O₂ gas at 1000 K and 1 bar", "solid In₂O₃ from the Materials Project", "solid LiInO₂ from the Materials Project"]}, "unpaired_electrons": {"0": 1, "-1": 0}, "capture_of_a_carrier": {"charge_before": 0, "captures": "electron", "zero_phonon_line_eV": 2.43, "relaxation_energy_eV": 1.04, "mean_phonon_energy_meV": 47, "huang_rhys_factor": 22.1, "classical_barrier_to_nonradiative_capture_eV": 0.46, "emission_peak_if_radiative_eV": 1.39, "emission_width_at_300_K_eV": 0.61}}, "ground_state": {"method": "r²SCAN", "program": "our DFT code", "energy_above_hull_meV_per_atom": 16, "magnetic_order": "none"}, "notes_on_the_results": {"notes": ["Charges from +3 to −1 were calculated, in a supercell of 84 atoms whose images lie 11.4 Å apart. There, at one mean-value k-point, away from Γ, VASP relaxed 16 defect structures with PBEsol, and then, with r²SCAN, the best at each charge that the defect held. A relaxation stops, often at its first step in the second functional, once it is predicted to gain under 4 meV more in the first or 8 meV in the second, and that gain is counted. One that runs out of steps may have up to 50 meV left. The size correction (after Kumagai and Oba) uses a static permittivity of 9.3.", "Aligned by the mean electrostatic potential, HSE06's valence-band top lies 0.69 eV below r²SCAN's, and its conduction-band bottom 0.23 eV above r²SCAN's, whose gap is 2.64 eV with the supercell's settings. Unless it is said below, a deep level stays put while those edges move, so its depth changes by that edge's shift.", "At the level (0/−1) the hole is localised on a single O (one with 3 In and 1 Li neighbours). Its energy is taken from the orbital that it empties, in the distorted cell with that orbital filled, since r²SCAN would spread it out, and moves with the valence-band top from r²SCAN to HSE06. It isn't known whether the defect can turn positive, since no starting structure put a second hole into the first one's distortion.", "At a charge of −1, it has 4 O at 2.16 to 2.19 Å, where Ca had 4 O at 2.23 Å. At a charge of 0 the defect has the localised hole. 74% of its orbital is on one O, with 6% on another O nearby. The first O's bond to Li, of 2.16 Å, lengthens by 0.65 Å, and its 3 bonds to In, of 2.19 Å, lengthen by 0.04 Å. The O moves 0.23 Å relative to those neighbours.", "At a charge of +1 it or the atoms near it can rearrange, but the best such structure that was found misses being stable by 0.15 eV where it comes nearest: it has 4 O at 2.02 to 2.23 Å, where Ca had 4 O at 2.23 Å, and lies 0.3 Å off the site, and 2 O atoms have moved 1.0 Å off their sites, and two O have formed a bond of 1.54 Å.", "At a charge of 0 the defect can capture an electron from the conduction-band bottom, which frees 2.43 eV. The atoms then move, by 2.9 amu^½ Å in mass-weighted distance, and give 1.04 eV to phonons, so the emission peaks at 1.39 eV. Of that relaxation, 0.29 eV is the correction for the cell's size, mostly for the ions' polarisation beyond it. The motion and its forces are only those within the cell. By the forces that set off that motion, the phonons' mean energy is 47 meV, and so the Huang–Rhys factor is 22. That makes the band 0.52 eV wide at half its height in the cold, and 0.61 eV at 300 K. The two states' parabolas cross 0.46 eV up, which is the classical barrier to capture without light. Any error in HSE06's gap passes into these energies. Stiff modes rule the phonons' mean energy, so the Huang–Rhys factor is a lower bound. In our tests in GaN, this method's emission peaks were 0.15 to 0.9 eV too low.", "By this method a hole also traps itself in the perfect crystal, by 0.28 eV, so no more than the rest of its depth binds it to the defect.", "O₂ is taken as no richer than at 1000 K and 1 bar, and all else is at 0 K. With the Fermi level less than 0.59 eV below the conduction-band bottom its energy is below zero, so it would form until it had pushed the Fermi level back.", "Only the nearest neighbours are listed, so longer bonds may be left out. HSE06 often makes so wide a gap too narrow, by a few tenths of an eV or, in the widest, by over 2 eV, so levels may lie further from one edge or both than is given, and one just inside the true gap may be missed. The edges' error also passes into the formation energies of charged states, and of those with a shallow or localised carrier.", "The remaining notes are on the crystal's structure and ground state.", "The crystal lies 16 meV per atom above another structure of this formula, one built by analogy with a form of SrIn₂O₄, in space group Pnma."]}, "run_times": {"this_property": ["Our DFT code, r²SCAN single point (14 atoms, 4×4×4 k-mesh): 6 s on 4 vCPUs (Intel Xeon).", "Our DFT code, HSE06 single point with band energies (14 atoms, 4×4×4 k-mesh, bands at 1 k-point): 21 s on 16 vCPUs (Intel Xeon).", "Our DFT code, r²SCAN single point with band energies (14 atoms, 5×5×5 k-mesh, bands at 4 k-points): 4 s on 4 vCPUs (Intel Xeon 6975P-C).", "Our DFT code, r²SCAN DFPT Γ-point phonons, permittivity and Born charges with their ground state (14 atoms, 4×4×4 k-mesh, further k-points of its own for the field's response): 55 s on 4 vCPUs (Intel Xeon 6975P-C).", "pydefect, finite-size charge corrections, 20 runs: 3 to 4 s each on 4 vCPUs (AMD EPYC), summing to 65 s.", "Its runs, timed or not, include those on the perfect crystal, and any on an element, but not those behind its hull of competing phases."]}}